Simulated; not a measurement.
{"formula": "Ca2MgPd5Ga2", "space_group": "P4/mbm", "property": "Bader charges", "method": {"name": "r²SCAN, with Bader's analysis of the density", "program": "our DFT code", "known_error": "In our tests on over 100 crystals, our DFT code's and VASP's mean charges of an element differed by 0.01 e in the median, and by about 0.3 e at most, in perchlorates, where our DFT code's match a calculation with all the electrons."}, "notes": ["Sites are numbered by element in the order of the structure's list, and are given only where an element's atoms differ by 0.05 e or more.", "A Bader charge is not an oxidation state: in a salt it's usually smaller, and in an alloy it also counts how the atoms share the space.", "Our own script averages the atoms' charges, and gives any maximum of the density on a bond between two like atoms of a non-metal or metalloid to those atoms.", "Electrons between the atoms, as in an electride, count as an atom's unless the density has a maximum there."], "values": {"mean_charges_e": {"Ca": 1.38, "Mg": 1.54, "Pd": -0.96, "Ga": 0.24}, "charges_of_unlike_sites_e": {"Pd1": -0.78, "Pd2": -1.0}, "mean_basin_volumes_Å3": {"Ca": 13.0, "Mg": 6.5, "Pd": 23.8, "Ga": 13.9}}, "structure": {"cell": {"a": 9.884, "c": 3.673}, "sites": [["Ca", "4g", 0.1744, 0.6744, 0], ["Mg", "2a", 0, 0, 0], ["Pd", "2c", 0, 0.5, 0.5], ["Pd", "8j", 0.067, 0.2082, 0.5], ["Ga", "4g", 0.3759, 0.8759, 0]], "relaxed_in": "r²SCAN", "starting_structure": "a calculated one from the Alexandria database"}, "ground_state": {"method": "r²SCAN", "program": "our DFT code", "energy_above_hull_meV_per_atom": 77, "magnetic_order": "none"}, "run_times": {"this_property": ["Our DFT code, r²SCAN single point with Bader charges (20 atoms, 252 k-points): 40 s on 16 vCPUs (Intel Xeon)."]}}